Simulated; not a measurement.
{"series": "A metal's adatom takes a ligand from the terrace and desorbs (the element that it takes: O; the atoms of that element that it already has: 1; its other ligands, which are O atoms: 0; the atoms of that element on the cell's terrace: 9)", "what_changes": "the metal and its face", "about": "These values are gathered from the members' own records, and the series may have further members that aren't given here. A pair of members is compared in the methods that have both. The methods disagree on it if two put it in opposite orders, each by more than any stated margin, and it's otherwise too close to tell if one is within that margin. Signs are counted likewise. A percentage is null where the mean size is within the margin. Agreement between methods doesn't show that they're right.", "quantities": [{"quantity": "the barrier to the ligand's uptake, from the lowest earlier minimum, in eV", "methods_and_checks": ["Plane-wave PAW DFT on slabs in the DFT code, with no zero-point terms. A learned potential proposed the structures, r²SCAN+rVV10 converged them, and any other method is a single point on those. This sort of step hasn't been checked against measurements. In a related check of 14 measured bonds of H, O, Cl and I atoms to metals, r²SCAN+rVV10 overbound by a mean 12% (28% in the four with a halogen), where RPBE erred by 5%. RPBE has no dispersion term, so can put a state that dispersion binds, as it does a large adsorbed molecule, far too high. The methods' agreement is therefore also counted without it. Each member's path starts from just one arrangement. So a difference of several tenths of an eV, or as much as a barrier itself, may only reflect the side from which the ligand comes, or a missed path."], "members": [{"member": "Ir on Ir(111)", "note": "Its own record lists a doubt. It counts from a form of the surface 0.38 eV below the prepared one. The barrier counts from before a move of 1.5 Å to the path's start, whose own saddle wasn't located. Its path ends 0.19 eV above the lowest adsorbed product found. ", "r²SCAN+rVV10": 0.73, "rev-vdW-DF2": 0.58, "RPBE": 0.54}, {"member": "Mo on Mo(110)", "note": "Its own record lists a doubt. It counts from a form of the surface 0.45 eV below the prepared one. One of its adsorbed product's ligands still sits in a hollow of the terrace.", "r²SCAN+rVV10": 0.56, "rev-vdW-DF2": 0.5, "RPBE": 0.42}, {"member": "Pt on Pt(111)", "note": "The terrace also rebuilds, with Pt57 moving by over 1.1 Å, and the path's values include that. It counts from a form of the surface 0.22 eV below the prepared one."}, {"member": "Re on Re(0001)", "note": "Its own record lists a doubt. Its saddle is very loose, or another motion's. It counts from a form of the surface 0.37 eV below the prepared one. Its path ends 0.77 eV above the lowest adsorbed product found.", "r²SCAN+rVV10": 1.03, "rev-vdW-DF2": 0.94, "RPBE": 1.31}, {"member": "Ru on Ru(0001)", "note": "Its own record lists a doubt. Its path ends 0.23 eV above the lowest adsorbed product found.", "r²SCAN+rVV10": 0.52, "rev-vdW-DF2": 0.48, "RPBE": 0.48}, {"member": "Ru on Ru(10-10)", "note": "Its own record lists a doubt. It counts from a form of the surface 0.24 eV below the prepared one. Its path ends 1.46 eV above the lowest adsorbed product found.", "r²SCAN+rVV10": 0.52, "rev-vdW-DF2": 0.49, "RPBE": 0.53}, {"member": "W on W(110)", "note": "Its own record lists a doubt. It counts from a form of the surface 0.22 eV below the prepared one. Its path ends 0.53 eV above the lowest adsorbed product found.", "r²SCAN+rVV10": 0.67, "rev-vdW-DF2": 0.65, "RPBE": 0.79}], "agreement": {"margin": 0.03, "all methods but RPBE": {"on_each_member's_sign": {"agree": 6, "disagree": 0}, "on_each_pair's_order": {"agree": 11, "disagree": 1, "too_close_to_tell": 3}}, "all methods": {"on_each_member's_sign": {"agree": 6, "disagree": 0}, "on_each_pair's_order": {"agree": 10, "disagree": 3, "too_close_to_tell": 2}}, "rev-vdW-DF2 against r²SCAN+rVV10": {"on_each_member's_sign": {"agree": 6, "disagree": 0}, "on_each_pair's_order": {"agree": 11, "disagree": 1, "too_close_to_tell": 3}, "mean_difference": -0.065, "mean_absolute_difference_as_percent_of_the_mean_size": 9.7, "mean_absolute_difference_in_changes_between_members_as_percent_of_their_mean_size": 25.8}, "RPBE against r²SCAN+rVV10": {"on_each_member's_sign": {"agree": 6, "disagree": 0}, "on_each_pair's_order": {"agree": 10, "disagree": 3, "too_close_to_tell": 2}, "mean_difference": 0.00667, "mean_absolute_difference_as_percent_of_the_mean_size": 19.4, "mean_absolute_difference_in_changes_between_members_as_percent_of_their_mean_size": 96.7}}}, {"quantity": "the reaction energy of the ligand's uptake, to the lowest adsorbed product found, in eV", "methods_and_checks": ["Plane-wave PAW DFT on slabs in the DFT code, with no zero-point terms. A learned potential proposed the structures, r²SCAN+rVV10 converged them, and any other method is a single point on those. This sort of step hasn't been checked against measurements. In a related check of 14 measured bonds of H, O, Cl and I atoms to metals, r²SCAN+rVV10 overbound by a mean 12% (28% in the four with a halogen), where RPBE erred by 5%. RPBE has no dispersion term, so can put a state that dispersion binds, as it does a large adsorbed molecule, far too high. The methods' agreement is therefore also counted without it."], "members": [{"member": "Ir on Ir(111)", "note": "Its own record lists a doubt. It counts from a form of the surface 0.38 eV below the prepared one.", "r²SCAN+rVV10": -0.77, "rev-vdW-DF2": -0.88, "RPBE": -1.02}, {"member": "Mo on Mo(110)", "note": "Its own record lists a doubt. It counts from a form of the surface 0.45 eV below the prepared one. One of its adsorbed product's ligands still sits in a hollow of the terrace.", "r²SCAN+rVV10": -0.1, "rev-vdW-DF2": -0.16, "RPBE": -0.13}, {"member": "Pt on Pt(111)", "note": "Its own record lists a doubt. It counts from a form of the surface 0.22 eV below the prepared one.", "r²SCAN+rVV10": -0.83, "rev-vdW-DF2": -0.82}, {"member": "Re on Re(0001)", "note": "Its own record lists a doubt. It counts from a form of the surface 0.37 eV below the prepared one.", "r²SCAN+rVV10": -0.04, "rev-vdW-DF2": -0.15, "RPBE": -0.27}, {"member": "Ru on Ru(0001)", "note": "Its own record lists a doubt.", "r²SCAN+rVV10": -0.52, "rev-vdW-DF2": -0.51, "RPBE": -0.56}, {"member": "Ru on Ru(10-10)", "note": "Its own record lists a doubt. It counts from a form of the surface 0.24 eV below the prepared one.", "r²SCAN+rVV10": -1.22, "rev-vdW-DF2": -1.29, "RPBE": -1.3}, {"member": "W on W(110)", "note": "Its own record lists a doubt. It counts from a form of the surface 0.22 eV below the prepared one.", "r²SCAN+rVV10": -0.2, "rev-vdW-DF2": -0.17, "RPBE": -0.28}]}, {"quantity": "the desorption energy of the lowest adsorbed product found, in eV", "methods_and_checks": ["Plane-wave PAW DFT on slabs in the DFT code, with no zero-point terms. A learned potential proposed the structures, r²SCAN+rVV10 converged them, and any other method is a single point on those. This sort of step hasn't been checked against measurements. In a related check of 14 measured bonds of H, O, Cl and I atoms to metals, r²SCAN+rVV10 overbound by a mean 12% (28% in the four with a halogen), where RPBE erred by 5%. RPBE has no dispersion term, so can put a state that dispersion binds, as it does a large adsorbed molecule, far too high. The methods' agreement is therefore also counted without it."], "members": [{"member": "Ir on Ir(111)", "note": "Its own record lists a doubt.", "r²SCAN+rVV10": 3.32, "rev-vdW-DF2": 2.86, "RPBE": 1.71}, {"member": "Mo on Mo(110)", "note": "Its own record lists a doubt. One of its adsorbed product's ligands still sits in a hollow of the terrace.", "r²SCAN+rVV10": 5.15, "rev-vdW-DF2": 4.97, "RPBE": 3.33}, {"member": "Pt on Pt(111)", "note": "Its own record lists a doubt.", "r²SCAN+rVV10": 1.85, "rev-vdW-DF2": 1.28}, {"member": "Re on Re(0001)", "note": "Its own record lists a doubt.", "r²SCAN+rVV10": 4.96, "rev-vdW-DF2": 4.81, "RPBE": 3.62}, {"member": "Ru on Ru(0001)", "note": "Its own record lists a doubt.", "r²SCAN+rVV10": 4.09, "rev-vdW-DF2": 3.8, "RPBE": 2.74}, {"member": "Ru on Ru(10-10)", "note": "Its own record lists a doubt.", "r²SCAN+rVV10": 4.21, "rev-vdW-DF2": 3.75, "RPBE": 2.21}, {"member": "W on W(110)", "note": "Its own record lists a doubt.", "r²SCAN+rVV10": 5.7, "rev-vdW-DF2": 5.19, "RPBE": 4.03}]}, {"quantity": "the reaction energy, to the product in the gas, in eV", "methods_and_checks": ["Plane-wave PAW DFT on slabs in the DFT code, with no zero-point terms. A learned potential proposed the structures, r²SCAN+rVV10 converged them, and any other method is a single point on those. This sort of step hasn't been checked against measurements. In a related check of 14 measured bonds of H, O, Cl and I atoms to metals, r²SCAN+rVV10 overbound by a mean 12% (28% in the four with a halogen), where RPBE erred by 5%. RPBE has no dispersion term, so can put a state that dispersion binds, as it does a large adsorbed molecule, far too high. The methods' agreement is therefore also counted without it."], "members": [{"member": "Ir on Ir(111)", "note": "Its own record lists a doubt. It counts from a form of the surface 0.38 eV below the prepared one.", "r²SCAN+rVV10": 2.55, "rev-vdW-DF2": 1.99, "RPBE": 0.69}, {"member": "Mo on Mo(110)", "note": "Its own record lists a doubt. It counts from a form of the surface 0.45 eV below the prepared one. One of its adsorbed product's ligands still sits in a hollow of the terrace.", "r²SCAN+rVV10": 5.05, "rev-vdW-DF2": 4.8, "RPBE": 3.2}, {"member": "Pt on Pt(111)", "note": "Its own record lists a doubt. It counts from a form of the surface 0.22 eV below the prepared one.", "r²SCAN+rVV10": 1.01, "rev-vdW-DF2": 0.47, "RPBE": -0.74}, {"member": "Re on Re(0001)", "note": "Its own record lists a doubt. It counts from a form of the surface 0.37 eV below the prepared one.", "r²SCAN+rVV10": 4.92, "rev-vdW-DF2": 4.67, "RPBE": 3.36}, {"member": "Ru on Ru(0001)", "note": "Its own record lists a doubt.", "r²SCAN+rVV10": 3.58, "rev-vdW-DF2": 3.29, "RPBE": 2.17}, {"member": "Ru on Ru(10-10)", "note": "Its own record lists a doubt. It counts from a form of the surface 0.24 eV below the prepared one.", "r²SCAN+rVV10": 2.99, "rev-vdW-DF2": 2.45, "RPBE": 0.91}, {"member": "W on W(110)", "note": "Its own record lists a doubt. It counts from a form of the surface 0.22 eV below the prepared one.", "r²SCAN+rVV10": 5.51, "rev-vdW-DF2": 5.02, "RPBE": 3.75}], "agreement": {"margin": 0.03, "all methods but RPBE": {"on_each_member's_sign": {"agree": 7, "disagree": 0}, "on_each_pair's_order": {"agree": 21, "disagree": 0}}, "all methods": {"on_each_member's_sign": {"agree": 6, "disagree": 1}, "on_each_pair's_order": {"agree": 20, "disagree": 1}}, "rev-vdW-DF2 against r²SCAN+rVV10": {"on_each_member's_sign": {"agree": 7, "disagree": 0}, "on_each_pair's_order": {"agree": 21, "disagree": 0}, "mean_difference": -0.417, "mean_absolute_difference_as_percent_of_the_mean_size": 11.4, "mean_absolute_difference_in_changes_between_members_as_percent_of_their_mean_size": 8.6}, "RPBE against r²SCAN+rVV10": {"on_each_member's_sign": {"agree": 6, "disagree": 1}, "on_each_pair's_order": {"agree": 20, "disagree": 1}, "mean_difference": -1.75, "mean_absolute_difference_as_percent_of_the_mean_size": 47.9, "mean_absolute_difference_in_changes_between_members_as_percent_of_their_mean_size": 13.3}}}]}